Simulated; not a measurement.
{"layers_of": "N(CH3)2", "formula": "C2H6N", "series": "Only the coverage changes.", "face": "HfSi(210)", "about": "Part of a network of reactions for the thermal atomic layer deposition of HfSi on itself. The slab was cut from the crystal at rev-vdW-DF2's lattice (a = 6.878, b = 3.778, c = 5.234 Å), and is 6.0 Å thick, with its lowest 42% of atoms held and Si outermost. In rev-vdW-DF2 it had the lowest surface energy of 39 endings of 9 low-index faces that aren't polar, each in its smallest cell, at chemical potentials midway between those of the film's equilibria with its two neighbouring solids. In rev-vdW-DF2's tests of this slab with Cl, CO and an adatom, a finer k-mesh than the energies' moved an energy of adsorption by up to 0.004 eV (0.2%), a wider cell (where the site was the same) by 0.009 eV (0.5%), and more held layers by 0.07 eV (4.1%), where the percentages are of those energies' mean size.", "method": "Plane-wave PAW DFT in our DFT code. rev-vdW-DF2 made the structures and vibrations, from starts that learned potentials proposed, and r²SCAN+rVV10, optB88-vdW and RPBE are single points on those structures. optB88-vdW is close kin to rev-vdW-DF2, so their agreement shows little. RPBE has no dispersion, so it binds large fragments too weakly, to the slab and to each other. A star marks what is adsorbed. Energies are electronic, with no zero-point energy unless they say so. PET-MAD ran with D3 dispersion. The slab is Hf24Si24, with its lowest 20 atoms held, in a cell of 1.07 nm² by 22.5 Å, with a dipole correction. Its k-mesh is 2×2 shifted for structures and 3×3 for energies, which are extrapolated from a Gaussian smearing of 0.2 eV. Each energy had a search for lower electronic states. rev-vdW-DF2's also tested for a magnet, and the other methods have spin only where it found one. Each layer is the lowest that was found with every copy whole and touching the slab, and with no atom of the slab over about 1.8 Å from its site. It has to repeat with the cell, so an order that doesn't fit is missed. Copies may not come within bonding distance, of about 1.25 single bonds, except by metal, Si or B atoms, or as bare P. Nothing here tests a layer against breaking up, or against a compound of the film.", "known_errors": ["Against 9 binding energies of H, O and small molecules on Ru, Rh and Ir, derived from measurements, the mean absolute error was 0.33 eV (29% of the mean size) in rev-vdW-DF2, 0.49 (43%) in r²SCAN+rVV10, 0.33 (29%) in optB88-vdW and 0.29 (25%) in RPBE. In rev-vdW-DF2, all of them were too strong. RPBE's error is mostly that of NH₃ and two alkanes, which it binds too weakly or not at all. In rev-vdW-DF2, 7 differences between them of over 0.2 eV (0.61 on average) were 25% off, and 100% had the right sign. So rev-vdW-DF2 missed our pass mark (0.2 eV and 25%, with differences under 50% off and 85% right in sign). Trends between faces are barely tested. No measured case had a halogen, a precursor or a large ligand, or was on Mo or a compound.", "Against the 7 densest layers seen in vacuum on Ru and Rh, the mean absolute error was 0.10 of a layer (17% of the mean size) in rev-vdW-DF2, 0.14 (23%) in r²SCAN+rVV10, 0.10 (17%) in optB88-vdW and 0.08 (14%) in RPBE. Ours end where one more molecule binds by under 30 kT, partly at assumed temperatures, and Cl's and Br's were 56% and 31% too dense in rev-vdW-DF2, though slow sticking may limit the measured ones. Against 2 measured falls of binding with coverage on Ru, the mean absolute error was 0.18 eV (41% of the mean size) in rev-vdW-DF2, 0.15 (34%) in r²SCAN+rVV10, 0.18 (40%) in optB88-vdW and 0.07 (16%) in RPBE. So rev-vdW-DF2 met our pass mark (20% in the layers, and 0.2 eV and 50% in the falls). No measured case was of a large ligand, or on Mo or a compound.", "For 42 random fragments and faces, a search twice as long from another seed differed by 0.010 eV a copy on average over 216 counts (4% of their mean change with coverage), and 0.24 at worst, where no atom of the slab had moved by over 0.8 Å. Where one had, it was 0.037 eV a copy on average over 69 counts (11% of their mean change with coverage), and 0.23 at worst.", "In 54 random cases with no spin in the narrower cells, VASP's r²SCAN+rVV10 gave the changes in a copy's mean energy with coverage within 0.011 eV of this program's on average (2.4% of their mean size), and 0.05 eV at worst."], "search": "At each count the learned potential PET-MAD began 48 to 96 relaxations, of ordered and random arrangements and of changes to the lowest. Another learned potential also ranked the lowest, with short anneals. DFT relaxed up to 5 of each count, and a lower one may exist.", "reaction": "2 CH4(g) + NH3(g) → N(CH3)2* + 2.5 H2(g)", "how_to_read": "A further copy's energy is the mean for those added since the row before. Structures have z from the clean slab's highest atom, and leave out H. Distances between copies leave out H.", "clean_face_in_rev-vdW-DF2": {"sides_Å": [[11.48, 0.0], [-4.77, 9.32]], "repeats_of_its_smallest_cell": 2, "work_function_eV": 4.4, "highest_atoms_Å": "Si 4.94 3.32 -0.71; Si 2.56 7.98 -0.71; Si -0.15 2.08 -0.71; Si -2.54 6.73 -0.71; Hf 2.24 3.33 -0.88; Hf -0.15 7.99 -0.88; Hf 7.37 4.53 -0.87; Hf 4.98 9.19 -0.87; Hf 4.35 5.90 -0.44; Hf 6.74 1.24 -0.44; Hf -0.80 4.75 -0.43; Hf 1.59 0.09 -0.43; Si 1.60 5.85 -0.01; Si 3.99 1.19 -0.01; Si 6.65 7.20 0.00; Si 9.04 2.55 0.00"}, "layers": [{"copies": 1, "per_nm²": 0.9, "each_further_copy_eV": {"rev-vdW-DF2": 0.99, "r²SCAN+rVV10": 1.24, "optB88-vdW": 0.87, "RPBE": 1.94, "range": "1.07 eV, 85% of their mean size (0.37 eV without RPBE)", "signs": "agree"}, "in_rev-vdW-DF2": {"copies_by_their_bonds": {"N to 1 Hf": 1}, "bonds_to_the_slab_Å": {"N–Hf": "2.06"}, "mean_bader_charge_e": -0.49, "work_function_eV": 4.19, "largest_move_of_a_slab_atom_Å": 0.35, "structure_Å": "C 6.87 2.22 2.85; N 6.63 1.10 1.96; C 6.17 -0.05 2.71"}}, {"copies": 2, "per_nm²": 1.9, "each_further_copy_eV": {"rev-vdW-DF2": 0.93, "r²SCAN+rVV10": 1.19, "optB88-vdW": 0.78, "RPBE": 1.96, "range": "1.18 eV, 97% of their mean size (0.41 eV without RPBE)", "signs": "agree"}, "mean_of_all_copies_eV": {"rev-vdW-DF2": 0.96, "r²SCAN+rVV10": 1.21, "optB88-vdW": 0.83, "RPBE": 1.95}, "in_rev-vdW-DF2": {"copies_by_their_bonds": {"N to 1 Hf": 2}, "bonds_to_the_slab_Å": {"N–Hf": "2.06"}, "to_the_nearest_other_copy_Å": "4.03", "mean_bader_charge_e": -0.5, "work_function_eV": 4.05, "largest_move_of_a_slab_atom_Å": 0.35, "structure_Å": "C 6.94 2.23 2.86; N 6.63 1.12 1.97; C 6.13 -0.01 2.72; C 4.56 6.86 2.87; N 4.24 5.77 1.96; C 3.72 4.64 2.71"}}, {"copies": 3, "per_nm²": 2.8, "each_further_copy_eV": {"rev-vdW-DF2": 1.03, "r²SCAN+rVV10": 1.27, "optB88-vdW": 0.86, "RPBE": 2.12, "range": "1.26 eV, 95% of their mean size (0.41 eV without RPBE)", "signs": "agree"}, "mean_of_all_copies_eV": {"rev-vdW-DF2": 0.98, "r²SCAN+rVV10": 1.23, "optB88-vdW": 0.84, "RPBE": 2.01}, "in_rev-vdW-DF2": {"copies_by_their_bonds": {"N to 1 Hf": 3}, "bonds_to_the_slab_Å": {"N–Hf": "2.05 to 2.08"}, "to_the_nearest_other_copy_Å": "3.83 to 3.96", "mean_bader_charge_e": -0.51, "work_function_eV": 3.98, "largest_move_of_a_slab_atom_Å": 0.36, "structure_Å": "C 7.30 -0.02 2.78; N 6.85 1.07 1.95; C 6.49 2.24 2.74; C 5.03 6.25 2.96; N 4.28 5.51 1.96; C 3.43 4.54 2.64; C 2.46 0.31 2.93; N 1.36 0.30 1.96; C 0.10 0.46 2.66"}}, {"copies": 4, "per_nm²": 3.7, "each_further_copy_eV": {"rev-vdW-DF2": 0.99, "r²SCAN+rVV10": 1.25, "optB88-vdW": 0.8, "RPBE": 2.12, "range": "1.32 eV, 102% of their mean size (0.45 eV without RPBE)", "signs": "agree"}, "mean_of_all_copies_eV": {"rev-vdW-DF2": 0.98, "r²SCAN+rVV10": 1.24, "optB88-vdW": 0.83, "RPBE": 2.04}, "in_rev-vdW-DF2": {"copies_by_their_bonds": {"N to 1 Hf": 4}, "bonds_to_the_slab_Å": {"N–Hf": "2.05 to 2.08"}, "to_the_nearest_other_copy_Å": "3.80 to 3.93", "mean_bader_charge_e": -0.52, "work_function_eV": 3.92, "largest_move_of_a_slab_atom_Å": 0.36, "structure_Å": "C 0.85 1.31 2.79; N 1.48 0.30 1.96; C 2.22 -0.67 2.75; C 5.17 6.42 2.95; N 4.39 5.65 1.99; C 3.58 4.68 2.72; C -2.47 4.72 2.63; N -1.20 4.96 1.95; C -0.20 5.31 2.96; C 6.01 1.66 2.89; N 6.93 1.04 1.95; C 7.98 0.35 2.66"}}, {"copies": 5, "per_nm²": 4.7, "each_further_copy_eV": {"rev-vdW-DF2": 1.48, "r²SCAN+rVV10": 1.59, "optB88-vdW": 1.44, "RPBE": 3.59, "range": "2.15 eV, 106% of their mean size (0.15 eV without RPBE)", "signs": "agree"}, "mean_of_all_copies_eV": {"rev-vdW-DF2": 1.08, "r²SCAN+rVV10": 1.31, "optB88-vdW": 0.95, "RPBE": 2.35}, "in_rev-vdW-DF2": {"copies_by_their_bonds": {"N to 1 Hf": 3, "N to 1 Hf and 1 Si": 1, "H to 1 Hf; N to 1 Hf and 1 Si": 1}, "bonds_to_the_slab_Å": {"H–Hf": "2.23", "N–Hf": "2.09 to 2.40", "N–Si": "1.89 to 1.90"}, "to_the_nearest_other_copy_Å": "3.32 to 3.43", "mean_bader_charge_e": -0.64, "work_function_eV": 3.4, "largest_move_of_a_slab_atom_Å": 0.37, "structure_Å": "C 5.14 6.59 2.91; N 4.58 5.62 1.99; C 4.38 4.37 2.69; C 5.91 1.20 2.96; N 6.92 0.85 1.98; C 7.97 0.09 2.63; C -1.01 2.72 2.47; N -1.78 3.51 1.48; C -2.89 4.17 2.20; C 1.49 -0.99 2.89; N 1.71 0.14 2.00; C 2.08 1.28 2.82; C 1.14 5.25 2.60; N 0.53 5.91 1.43; C 0.07 7.24 1.88"}}, {"copies": 6, "per_nm²": 5.6, "each_further_copy_eV": {"rev-vdW-DF2": 3.02, "r²SCAN+rVV10": 3.2, "optB88-vdW": 3.0, "RPBE": 5.29, "range": "2.29 eV, 63% of their mean size (0.20 eV without RPBE)", "signs": "agree"}, "mean_of_all_copies_eV": {"rev-vdW-DF2": 1.41, "r²SCAN+rVV10": 1.62, "optB88-vdW": 1.29, "RPBE": 2.84}, "in_rev-vdW-DF2": {"copies_by_their_bonds": {"N to 1 Hf and 1 Si": 3, "N to 1 Hf": 2, "C to 1 Hf; H to 1 Hf; N to 1 Hf": 1}, "bonds_to_the_slab_Å": {"C–Hf": "2.69", "H–Hf": "2.21", "N–Hf": "2.12 to 2.35", "N–Si": "1.90"}, "to_the_nearest_other_copy_Å": "3.01 to 3.28", "mean_bader_charge_e": -0.68, "work_function_eV": 3.12, "largest_move_of_a_slab_atom_Å": 0.53, "structure_Å": "C 7.55 0.75 3.30; N 7.90 0.67 1.88; C 9.19 0.01 1.76; C 1.56 4.20 2.09; N 0.69 5.23 1.50; C 0.01 6.06 2.50; C -3.31 7.87 2.75; N -3.25 9.14 2.04; C -3.24 10.16 3.06; C 3.35 6.70 2.87; N 4.28 6.02 2.00; C 5.35 5.52 2.85; C 4.66 2.43 2.45; N 4.97 1.29 1.57; C 4.79 0.01 2.29; C -3.03 4.18 2.07; N -1.89 3.54 1.41; C -1.15 2.80 2.44"}}, {"copies": 7, "per_nm²": 6.5, "mean_of_all_copies_eV": {"rev-vdW-DF2": 1.8, "r²SCAN+rVV10": 2.01, "optB88-vdW": 1.66, "RPBE": 3.29}, "in_rev-vdW-DF2": {"copies_by_their_bonds": {"N to 1 Hf": 3, "H to 1 Hf; N to 1 Hf and 1 Si": 1, "C to 1 Hf; H to 1 Hf; N to 1 Hf": 1, "N to 1 Hf and 1 Si": 1, "C to 1 Hf; N to 2 Hf": 1}, "bonds_to_the_slab_Å": {"C–Hf": "2.77 to 2.84", "H–Hf": "2.18 to 2.29", "N–Hf": "2.11 to 2.40", "N–Si": "1.88 to 1.92"}, "to_the_nearest_other_copy_Å": "2.81 to 3.05", "mean_bader_charge_e": -0.65, "work_function_eV": 3.17, "largest_move_of_a_slab_atom_Å": 1.75, "structure_Å": "C 5.80 8.78 1.88; N 7.00 8.05 1.47; C 7.33 7.08 2.53; C 3.84 6.57 3.10; N 4.31 5.73 2.02; C 4.89 4.54 2.62; C -1.48 5.55 4.36; N -0.53 5.30 3.29; C 0.73 4.93 3.90; C 2.01 2.76 1.79; N 1.66 1.38 1.85; C 1.53 1.01 3.25; C 5.48 1.57 2.92; N 6.57 1.15 2.06; C 7.59 0.67 2.97; C 10.16 2.65 2.45; N 9.45 3.53 1.48; C 8.15 3.92 2.06; C 0.89 7.50 2.27; N -0.36 7.54 1.50; C -1.31 8.31 2.28"}}, {"copies": 8, "per_nm²": 7.5, "mean_of_all_copies_eV": {"rev-vdW-DF2": 2.51, "r²SCAN+rVV10": 2.74, "optB88-vdW": 2.38, "RPBE": 4.09}, "in_rev-vdW-DF2": {"copies_by_their_bonds": {"N to 1 Hf": 4, "H to 1 Hf; N to 1 Hf and 1 Si": 2, "C to 1 Hf; H to 1 Hf; N to 2 Hf": 2}, "bonds_to_the_slab_Å": {"C–Hf": "2.59", "H–Hf": "2.13 to 2.23", "N–Hf": "2.19 to 2.29", "N–Si": "1.87"}, "to_the_nearest_other_copy_Å": "2.75 to 2.77", "mean_bader_charge_e": -0.65, "work_function_eV": 3.21, "largest_move_of_a_slab_atom_Å": 1.36, "structure_Å": "C 6.25 1.62 3.97; N 6.94 0.90 2.91; C 7.95 0.13 3.63; C 3.86 6.27 3.97; N 4.55 5.56 2.91; C 5.56 4.79 3.63; C -1.36 6.52 2.88; N -0.87 5.27 2.37; C -0.54 4.57 3.61; C 1.03 1.86 2.88; N 1.51 0.61 2.37; C 1.85 -0.09 3.61; C 8.05 3.83 1.93; N 9.16 3.19 1.24; C 9.67 2.19 2.17; C 5.66 8.49 1.93; N 6.77 7.85 1.24; C 7.28 6.85 2.17; C 2.10 4.51 2.25; N 2.89 3.65 1.42; C 3.72 2.80 2.26; C -0.28 9.17 2.25; N 0.51 8.31 1.42; C 1.33 7.46 2.26"}}], "denser_layers": "The search stopped once further copies bound over 3.5 eV more weakly than a lone one on PET-MAD. Beyond 7 in the cell further copies bind over 3.5 eV more weakly than a lone one in rev-vdW-DF2, so those rows are forced packings. A real layer may saturate well before that, or take up more by rebuilding the face further.", "whether_the_methods_agree_on_further_copies": {"margin_eV": 0.05, "on_each_member's_sign": {"agree": 6, "disagree": 0}, "on_each_pair's_order": {"agree": 10, "disagree": 1, "too_close_to_tell": 4}}, "doubts": ["Some of these results are doubtful; see the notes after them."], "notes_on_the_results": {"doubts": ["With 7, 8 in the cell, atoms of the slab move by up to 1.8 Å, which the listed structures don't show. So those energies include a lifting of atoms or a rebuilding of the face, which wasn't searched for itself. They can lie several eV a cell above the lowest, so no further copy's energy is listed between such a row and the next."]}, "run_times": ["a search for a fragment's layers with the learned potential PET-MAD (120 atoms): 2,479 s on 16 vCPUs (AMD EPYC).", "anneals by molecular dynamics, and relaxations with a learned potential, and not DFT, 8 runs (57 to 120 atoms): 42 to 104 s each on one shared H100.", "relaxations with a learned potential, and not DFT, 8 runs (57 to 120 atoms): 1 to 4 s each on one shared H100.", "rev-vdW-DF2 relaxation of a slab in our DFT code, 35 runs (48 to 120 atoms): 47 to 490 s each on 16 vCPUs (AMD EPYC, Intel Xeon).", "rev-vdW-DF2 single point on a slab in our DFT code, with a search for lower electronic states, 10 runs (48 to 120 atoms): 25 to 453 s each on 16 vCPUs (AMD EPYC, Intel Xeon).", "r²SCAN+rVV10 single point on a slab in our DFT code, with a search for lower electronic states, 9 runs (48 to 120 atoms): 90 to 344 s each on 16 vCPUs (AMD EPYC, Intel Xeon).", "optB88-vdW single point on a slab in our DFT code, with a search for lower electronic states, 9 runs (48 to 120 atoms): 38 to 88 s each on 16 vCPUs (AMD EPYC, Intel Xeon).", "RPBE single point on a slab in our DFT code, with a search for lower electronic states, 9 runs (48 to 120 atoms): 24 to 85 s each on 16 vCPUs (AMD EPYC, Intel Xeon)."]}